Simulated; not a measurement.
{"material": "In₀.₁₂₅Al₀.₃₇₅Ga₀.₅N/In₀.₃₁₂₅Al₀.₄₃₇₅Ga₀.₂₅N on GaN(0001)", "family": "junctions of wurtzite nitrides and oxides", "design": {"substrate": "GaN", "face": "0001", "first": "In0.125Al0.375Ga0.5N", "second": "In0.3125Al0.4375Ga0.25N"}, "junction": "In₀.₁₂₅Al₀.₃₇₅Ga₀.₅N/In₀.₃₁₂₅Al₀.₄₃₇₅Ga₀.₂₅N on GaN(0001)", "substrate": "GaN", "face": "0001", "method": "VASP 6.6.1, with our DFT code for larger cells. Each layer is strained to the substrate's lattice and relaxed in r²SCAN+rVV10. Its band edges are HSE06's, plus the shift that spin–orbit coupling gives the valence edge in r²SCAN. A superlattice of the two, relaxed in r²SCAN, lines them up. An alloy's conduction edge is the centre of its lowest unfolded valley. For both layers, our DFT code then relaxed the small cell and several random ones of 256 atoms in r²SCAN+rVV10, under the same strain, and calculated their levels in HSE06. The random cells' mean edges take the place of the small cell's. They are lined up with that cell by the mean potential at their atoms. The two programs' energies are matched at the small cell's highest filled and lowest empty levels, and our DFT code's unfolded weights are scaled to match VASP's in the small cell. The superlattice, the spin–orbit shift and the structures that are shown are the small cell's.", "check_against_measurements": {"summary": "Against ten measured wurtzite junctions, all with GaN or ZnO as one side, changes in the barrier for holes were worse than predicting none. That comes from ScAlN on GaN, which missed a second-hand value (Jin et al., 2020, as quoted by Lonergan et al., 2026) by 0.79 eV. Our DFT code gives the same barrier within 0.01, and the cause is unchecked. Scandium was left out of these rules after that was seen. The other nine missed by 0.07 on average, where their measured barriers average only 0.11 and none is over 0.25, so they miss the bar too. Of four barriers for electrons, two came out at about half the measured value, and one at over twice it. Larger barriers are unchecked, and the gaps weren't scored.", "properties": {"barrier for electrons": {"bar": "missed, with only four measured junctions against the six needed, which were 0.18 eV off on barriers that average 0.33", "least_change_taken_as_resolved": "0.35 eV"}, "barrier for holes": {"bar": "missed, with an error in a change of 0.25 eV, or 0.09 without one junction with scandium, where predicting no change has 0.17 and the bar is half of that", "least_change_taken_as_resolved": "0.35 eV"}}, "failed": {"barrier for holes, counting one junction with scandium, which was then left out of the family": "an error in a change of 0.25 eV, against a bar of 0.09 and 0.17 for predicting no change"}}, "limits": "The atoms are at rest and the interfaces abrupt. Each layer is taken as coherent and uniform, whether or not it could be grown so. This method's gaps are mostly too small, by up to about 0.3 eV in cubic III–V compounds, 0.5 in cubic II–VI ones and 0.9 in ZnO, so it can close a narrow gap that is really open. On this polar face the layers' polarisation gives them fields. The barriers are the steps at the interfaces, without those. In both layers, the small cell lines indium up in a chain, which tends to lift and split its top valence levels. That is why the edges are from larger cells. The splitting and the structures that are shown, the superlattice's too, have the chain, and aren't the random alloy's. The random cells' standard errors are only from the scatter between them, and their edges aren't known to have converged with their size. In both layers, the highest level of some random cells is a tail state with little of Γ's weight, and their band itself lies lower. The line-up is the mean over two cuts of the alloy's cell, of which the first is shown. The check against measurements was made without the larger cells, so it doesn't test that step.", "definition": "A barrier is the step in energy that a carrier meets in passing from the first layer into the second, as the mean of the superlattice's two interfaces. For electrons it is the second layer's conduction edge less the first's, and for holes the first layer's valence edge less the second's.", "barriers_eV": {"HSE06": {"electrons": -0.459, "holes": -0.163}, "HSE06 with spin–orbit coupling": {"electrons": -0.459, "holes": -0.164}}, "alignment_as_calculated": "of type I, with both carriers in the second layer, though its smaller barrier is near enough to zero for the method's error to change the type", "fields_along_0001_in_the_superlattices_layers_MV_per_cm": [2.3, -1.3], "first_layer": {"material": "In0.125Al0.375Ga0.5N", "cell": "one special quasirandom structure of 32 atoms, and 12 random cells of 256 for its edges", "unstrained_a_by_Vegards_law_A": 3.197, "mean_strain_in_plane_percent": -0.47, "strain_along_growth_axis_percent": 0.5, "mean_tensile_stress_in_plane_GPa": -1.8, "mean_bond_lengths_A": {"Al–N": 1.903, "Ga–N": 1.951, "In–N": 2.091}, "band_gap_eV": {"HSE06": 3.437, "HSE06 with spin–orbit coupling": 3.436}, "standard_errors_of_the_random_cells_mean_eV": {"valence_edge": 0.015, "conduction_edge": 0.004, "gap": 0.018}, "small_cells_HSE06_valleys_above_its_own_conduction_edge_eV": {"Γ": [0.0], "U": [1.97, 1.94, 1.94], "K": [2.6], "M": [2.92, 2.81, 2.81]}, "small_cells_r2SCAN_splitting_of_top_two_valence_bands_by_strain_and_its_low_symmetry_eV": 0.23, "small_cells_own_highest_level_above_the_valence_edge_eV": 0.18, "structure_before_relaxing": {"cell_A": [[6.364, 0.0, 0.0], [-3.182, 5.511, 0.0], [0.0, 0.0, 10.367]], "symbols": ["Al", "N", "Ga", "N", "In", "N", "Ga", "N", "Al", "N", "Ga", "N", "In", "N", "Ga", "N", "Ga", "N", "Ga", "N", "Al", "N", "Al", "N", "Ga", "N", "Ga", "N", "Al", "N", "Al", "N"], "positions_A": [[0.0, 1.837, 1.296], [0.0, 1.837, 3.24], [1.591, 0.919, 3.888], [1.591, 0.919, 0.648], [0.0, 1.837, 6.48], [0.0, 1.837, 8.423], [1.591, 0.919, 9.071], [1.591, 0.919, 5.832], [-1.591, 4.593, 1.296], [-1.591, 4.593, 3.24], [0.0, 3.674, 3.888], [0.0, 3.674, 0.648], [-1.591, 4.593, 6.48], [-1.591, 4.593, 8.423], [0.0, 3.674, 9.071], [0.0, 3.674, 5.832], [3.182, 1.837, 1.296], [3.182, 1.837, 3.24], [4.773, 0.919, 3.888], [4.773, 0.919, 0.648], [3.182, 1.837, 6.48], [3.182, 1.837, 8.423], [4.773, 0.919, 9.071], [4.773, 0.919, 5.832], [1.591, 4.593, 1.296], [1.591, 4.593, 3.24], [3.182, 3.674, 3.888], [3.182, 3.674, 0.648], [1.591, 4.593, 6.48], [1.591, 4.593, 8.423], [3.182, 3.674, 9.071], [3.182, 3.674, 5.832]]}, "structure_after_relaxing": {"cell_A": [[6.364, 0.0, 0.0], [-3.182, 5.511, 0.0], [0.0, 0.0, 10.39]], "symbols": ["Al", "N", "Ga", "N", "In", "N", "Ga", "N", "Al", "N", "Ga", "N", "In", "N", "Ga", "N", "Ga", "N", "Ga", "N", "Al", "N", "Al", "N", "Ga", "N", "Ga", "N", "Al", "N", "Al", "N"], "positions_A": [[-0.019, 1.826, 1.28], [-0.022, 1.824, 3.188], [1.598, 0.923, 3.809], [1.56, 0.901, 0.739], [0.01, 1.843, 6.513], [-0.026, 1.822, 8.635], [1.612, 0.931, 9.181], [1.732, 1.0, 5.73], [-1.61, 4.582, 1.28], [-1.613, 4.58, 3.188], [0.007, 3.679, 3.809], [-0.031, 3.656, 0.739], [-1.581, 4.598, 6.513], [-1.617, 4.578, 8.635], [0.021, 3.686, 9.181], [0.141, 3.756, 5.73], [3.191, 1.843, 1.28], [3.196, 1.845, 3.212], [4.756, 0.909, 3.88], [4.791, 0.929, 0.612], [3.183, 1.838, 6.481], [3.214, 1.856, 8.433], [4.757, 0.909, 9.105], [4.652, 0.849, 5.844], [1.6, 4.598, 1.28], [1.605, 4.601, 3.212], [3.165, 3.664, 3.88], [3.2, 3.685, 0.612], [1.592, 4.593, 6.481], [1.623, 4.611, 8.433], [3.166, 3.665, 9.105], [3.061, 3.604, 5.844]]}}, "second_layer": {"material": "In0.3125Al0.4375Ga0.25N", "cell": "one special quasirandom structure of 32 atoms, and 6 random cells of 256 for its edges", "unstrained_a_by_Vegards_law_A": 3.26, "mean_strain_in_plane_percent": -2.39, "strain_along_growth_axis_percent": 1.69, "mean_tensile_stress_in_plane_GPa": -9.6, "mean_bond_lengths_A": {"Al–N": 1.898, "Ga–N": 1.949, "In–N": 2.095}, "band_gap_eV": {"HSE06": 2.815, "HSE06 with spin–orbit coupling": 2.813}, "standard_errors_of_the_random_cells_mean_eV": {"valence_edge": 0.017, "conduction_edge": 0.004, "gap": 0.021}, "small_cells_HSE06_valleys_above_its_own_conduction_edge_eV": {"Γ": [0.0], "U": [2.12, 2.19, 2.15], "K": [2.74], "M": [3.11, 3.13, 3.16]}, "small_cells_r2SCAN_splitting_of_top_two_valence_bands_by_strain_and_its_low_symmetry_eV": 0.108, "small_cells_own_highest_level_above_the_valence_edge_eV": 0.118, "structure_before_relaxing": {"cell_A": [[6.364, 0.0, 0.0], [-3.182, 5.511, 0.0], [0.0, 0.0, 10.664]], "symbols": ["In", "N", "Al", "N", "Ga", "N", "Al", "N", "Al", "N", "In", "N", "Ga", "N", "Al", "N", "Ga", "N", "Al", "N", "In", "N", "In", "N", "Al", "N", "Ga", "N", "In", "N", "Al", "N"], "positions_A": [[0.0, 1.837, 1.333], [0.0, 1.837, 3.332], [1.591, 0.919, 3.999], [1.591, 0.919, 0.666], [0.0, 1.837, 6.665], [0.0, 1.837, 8.664], [1.591, 0.919, 9.331], [1.591, 0.919, 5.998], [-1.591, 4.593, 1.333], [-1.591, 4.593, 3.332], [0.0, 3.674, 3.999], [0.0, 3.674, 0.666], [-1.591, 4.593, 6.665], [-1.591, 4.593, 8.664], [0.0, 3.674, 9.331], [0.0, 3.674, 5.998], [3.182, 1.837, 1.333], [3.182, 1.837, 3.332], [4.773, 0.919, 3.999], [4.773, 0.919, 0.666], [3.182, 1.837, 6.665], [3.182, 1.837, 8.664], [4.773, 0.919, 9.331], [4.773, 0.919, 5.998], [1.591, 4.593, 1.333], [1.591, 4.593, 3.332], [3.182, 3.674, 3.999], [3.182, 3.674, 0.666], [1.591, 4.593, 6.665], [1.591, 4.593, 8.664], [3.182, 3.674, 9.331], [3.182, 3.674, 5.998]]}, "structure_after_relaxing": {"cell_A": [[6.364, 0.0, 0.0], [-3.182, 5.511, 0.0], [0.0, 0.0, 10.688]], "symbols": ["In", "N", "Al", "N", "Ga", "N", "Al", "N", "Al", "N", "In", "N", "Ga", "N", "Al", "N", "Ga", "N", "Al", "N", "In", "N", "In", "N", "Al", "N", "Ga", "N", "In", "N", "Al", "N"], "positions_A": [[0.045, 1.85, 1.381], [0.011, 1.711, 3.471], [1.573, 0.882, 3.996], [1.682, 0.833, 0.545], [0.014, 1.801, 6.668], [0.125, 1.899, 8.668], [1.594, 0.919, 9.353], [1.513, 0.83, 5.905], [-1.59, 4.612, 1.259], [-1.67, 4.705, 3.151], [-0.037, 3.713, 4.05], [-0.007, 3.809, 0.594], [-1.618, 4.595, 6.74], [-1.615, 4.59, 8.754], [-0.005, 3.676, 9.362], [-0.094, 3.627, 6.151], [3.146, 1.829, 1.38], [3.158, 1.789, 3.376], [4.781, 0.897, 3.951], [4.676, 0.842, 0.838], [3.18, 1.846, 6.662], [3.054, 1.932, 8.786], [4.772, 0.942, 9.442], [4.868, 0.951, 5.84], [1.582, 4.581, 1.326], [1.657, 4.661, 3.224], [3.199, 3.703, 3.892], [3.18, 3.703, 0.684], [1.645, 4.587, 6.745], [1.606, 4.452, 8.849], [3.18, 3.674, 9.451], [3.306, 3.742, 5.824]]}}, "superlattice_before_relaxing": {"cell_A": [[6.364, 0.0, 0.0], [-3.182, 5.511, 0.0], [0.0, 0.0, 31.617]], "symbols": ["Al", "N", "Ga", "N", "In", "N", "Ga", "N", "Al", "N", "Ga", "N", "In", "N", "Ga", "N", "Ga", "N", "Ga", "N", "Al", "N", "Al", "N", "Ga", "N", "Ga", "N", "Al", "N", "Al", "N", "Al", "N", "Ga", "N", "Al", "N", "Ga", "N", "Ga", "N", "Ga", "N", "Ga", "N", "Ga", "N", "In", "N", "Al", "N", "Ga", "N", "Al", "N", "Al", "N", "In", "N", "Ga", "N", "Al", "N", "Ga", "N", "Al", "N", "In", "N", "In", "N", "Al", "N", "Ga", "N", "In", "N", "Al", "N", "In", "N", "Al", "N", "Al", "N", "In", "N", "Ga", "N", "Al", "N", "Al", "N", "Ga", "N"], "positions_A": [[-0.019, 1.826, 1.28], [-0.022, 1.824, 3.188], [1.598, 0.923, 3.809], [1.56, 0.901, 0.739], [0.01, 1.843, 6.513], [-0.026, 1.822, 8.635], [1.612, 0.931, 9.181], [1.732, 1.0, 5.73], [-1.61, 4.582, 1.28], [-1.613, 4.58, 3.188], [0.007, 3.679, 3.809], [-0.031, 3.656, 0.739], [-1.581, 4.598, 6.513], [-1.617, 4.578, 8.635], [0.021, 3.686, 9.181], [0.141, 3.756, 5.73], [3.191, 1.843, 1.28], [3.196, 1.845, 3.212], [4.756, 0.909, 3.88], [4.791, 0.929, 0.612], [3.183, 1.838, 6.481], [3.214, 1.856, 8.433], [4.757, 0.909, 9.105], [4.652, 0.849, 5.844], [1.6, 4.598, 1.28], [1.605, 4.601, 3.212], [3.165, 3.664, 3.88], [3.2, 3.685, 0.612], [1.592, 4.593, 6.481], [1.623, 4.611, 8.433], [3.166, 3.665, 9.105], [3.061, 3.604, 5.844], [-0.019, 1.826, 11.67], [-0.022, 1.824, 13.577], [1.598, 0.923, 14.199], [1.56, 0.901, 11.129], [-1.61, 4.582, 11.67], [-1.613, 4.58, 13.577], [0.007, 3.679, 14.199], [-0.031, 3.656, 11.129], [3.191, 1.843, 11.67], [3.196, 1.845, 13.602], [4.756, 0.909, 14.27], [4.791, 0.929, 11.002], [1.6, 4.598, 11.67], [1.605, 4.601, 13.602], [3.165, 3.664, 14.27], [3.2, 3.685, 11.002], [0.045, 1.85, 16.966], [0.011, 1.711, 19.055], [1.573, 0.882, 19.581], [1.682, 0.833, 16.13], [0.014, 1.801, 22.252], [0.125, 1.899, 24.253], [1.594, 0.919, 24.938], [1.513, 0.83, 21.489], [-1.59, 4.612, 16.844], [-1.67, 4.705, 18.736], [-0.037, 3.713, 19.635], [-0.007, 3.809, 16.179], [-1.618, 4.595, 22.325], [-1.615, 4.59, 24.338], [-0.005, 3.676, 24.947], [-0.094, 3.627, 21.736], [3.146, 1.829, 16.965], [3.158, 1.789, 18.961], [4.781, 0.897, 19.536], [4.676, 0.842, 16.423], [3.18, 1.846, 22.247], [3.054, 1.932, 24.371], [4.772, 0.942, 25.026], [4.868, 0.951, 21.425], [1.582, 4.581, 16.911], [1.657, 4.661, 18.808], [3.199, 3.703, 19.477], [3.18, 3.703, 16.269], [1.645, 4.587, 22.33], [1.606, 4.452, 24.434], [3.18, 3.674, 25.035], [3.306, 3.742, 21.409], [0.045, 1.85, 27.654], [0.011, 1.711, 29.743], [1.573, 0.882, 30.269], [1.682, 0.833, 26.818], [-1.59, 4.612, 27.532], [-1.67, 4.705, 29.424], [-0.037, 3.713, 30.323], [-0.007, 3.809, 26.867], [3.146, 1.829, 27.653], [3.158, 1.789, 29.649], [4.781, 0.897, 30.224], [4.676, 0.842, 27.111], [1.582, 4.581, 27.599], [1.657, 4.661, 29.497], [3.199, 3.703, 30.165], [3.18, 3.703, 26.957]]}, "superlattice_after_relaxing": {"cell_A": [[6.364, 0.0, 0.0], [-3.182, 5.511, 0.0], [0.0, 0.0, 31.617]], "symbols": ["Al", "N", "Ga", "N", "In", "N", "Ga", "N", "Al", "N", "Ga", "N", "In", "N", "Ga", "N", "Ga", "N", "Ga", "N", "Al", "N", "Al", "N", "Ga", "N", "Ga", "N", "Al", "N", "Al", "N", "Al", "N", "Ga", "N", "Al", "N", "Ga", "N", "Ga", "N", "Ga", "N", "Ga", "N", "Ga", "N", "In", "N", "Al", "N", "Ga", "N", "Al", "N", "Al", "N", "In", "N", "Ga", "N", "Al", "N", "Ga", "N", "Al", "N", "In", "N", "In", "N", "Al", "N", "Ga", "N", "In", "N", "Al", "N", "In", "N", "Al", "N", "Al", "N", "In", "N", "Ga", "N", "Al", "N", "Al", "N", "Ga", "N"], "positions_A": [[-0.013, 1.781, 1.248], [-0.017, 1.791, 3.162], [1.602, 0.911, 3.811], [1.558, 0.853, 0.604], [0.007, 1.833, 6.517], [-0.029, 1.82, 8.641], [1.611, 0.931, 9.193], [1.734, 0.993, 5.731], [-1.613, 4.576, 1.296], [-1.62, 4.572, 3.191], [0.007, 3.654, 3.785], [-0.044, 3.633, 0.822], [-1.579, 4.588, 6.512], [-1.618, 4.577, 8.639], [0.021, 3.686, 9.191], [0.141, 3.741, 5.715], [3.185, 1.813, 1.205], [3.189, 1.825, 3.159], [4.751, 0.893, 3.86], [4.794, 0.9, 0.549], [3.185, 1.829, 6.486], [3.216, 1.854, 8.442], [4.757, 0.908, 9.126], [4.65, 0.841, 5.83], [1.611, 4.583, 1.265], [1.608, 4.583, 3.197], [3.162, 3.641, 3.868], [3.222, 3.681, 0.581], [1.59, 4.584, 6.473], [1.623, 4.612, 8.434], [3.165, 3.666, 9.117], [3.062, 3.592, 5.836], [-0.016, 1.837, 11.701], [-0.014, 1.847, 13.615], [1.597, 0.915, 14.24], [1.558, 0.908, 11.144], [-1.609, 4.587, 11.683], [-1.61, 4.588, 13.58], [-0.014, 3.7, 14.271], [-0.03, 3.661, 11.139], [3.185, 1.853, 11.7], [3.182, 1.862, 13.639], [4.755, 0.924, 14.276], [4.791, 0.934, 11.032], [1.596, 4.597, 11.705], [1.596, 4.597, 13.647], [3.183, 3.686, 14.312], [3.197, 3.691, 11.017], [0.008, 1.841, 16.913], [0.013, 1.728, 19.02], [1.58, 0.905, 19.552], [1.687, 0.843, 16.175], [0.019, 1.819, 22.244], [0.127, 1.905, 24.258], [1.593, 0.921, 24.943], [1.516, 0.85, 21.473], [-1.59, 4.625, 16.859], [-1.664, 4.72, 18.744], [-0.015, 3.731, 19.602], [-0.001, 3.831, 16.238], [-1.616, 4.609, 22.304], [-1.614, 4.594, 24.337], [-0.006, 3.679, 24.955], [-0.09, 3.643, 21.716], [3.176, 1.829, 16.915], [3.179, 1.803, 18.93], [4.792, 0.925, 19.538], [4.676, 0.847, 16.208], [3.18, 1.86, 22.245], [3.054, 1.934, 24.377], [4.775, 0.946, 25.03], [4.871, 0.968, 21.428], [1.588, 4.622, 16.875], [1.67, 4.71, 18.778], [3.2, 3.722, 19.454], [3.18, 3.719, 16.292], [1.644, 4.6, 22.329], [1.604, 4.455, 24.44], [3.18, 3.677, 25.036], [3.3, 3.753, 21.398], [0.039, 1.841, 27.677], [-0.001, 1.691, 29.78], [1.578, 0.88, 30.298], [1.676, 0.826, 26.835], [-1.597, 4.606, 27.555], [-1.687, 4.692, 29.464], [-0.03, 3.705, 30.323], [-0.012, 3.804, 26.889], [3.144, 1.827, 27.659], [3.153, 1.781, 29.662], [4.761, 0.88, 30.25], [4.673, 0.838, 27.119], [1.583, 4.577, 27.607], [1.661, 4.653, 29.509], [3.18, 3.683, 30.216], [3.179, 3.701, 26.965]]}, "run_times": ["r²SCAN+rVV10 relaxation of the 32-atom cell in our DFT code, 2 runs (32 atoms): 13 to 24 s each on 16 vCPUs (AMD EPYC, Intel Xeon).", "HSE06 levels of the 32-atom cell in our DFT code, 2 runs (32 atoms): 32 to 69 s each on 16 vCPUs (Intel Xeon).", "r²SCAN+rVV10 relaxation of a random cell of 256 atoms in our DFT code, 18 runs (256 atoms): 121 to 962 s each on 32 vCPUs (AMD EPYC, Intel Xeon).", "HSE06 levels of a random cell of 256 atoms in our DFT code, 12 runs (256 atoms): 112 to 380 s each on 32 vCPUs (AMD EPYC, Intel Xeon).", "HSE06 levels of a random cell of 256 atoms in our DFT code, 6 runs (256 atoms): 15 to 24 s each on one H100."]}